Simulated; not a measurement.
{"material": "amorphous Hf₅₀Al₃₇Ta₁₃ oxide", "nominal_atomic_percent": {"Al": 12.85, "Hf": 17.36, "O": 65.28, "Ta": 4.51}, "how_its_cells_were_made": "The learned potential PET-MAD-S 1.6 cooled 6 melts of about 100 atoms (starting temperature 4100 to 4400 K) at 90 to 96 K/ps, with its pressure corrected to DFT's, to 45% of their starting temperature, and then to 300 K in a few ps. VASP, in r²SCAN+rVV10 without spin, then relaxed each glass's atoms and volume at 0 K. Springs kept the hot anions from pairing. So fast a quench leaves more disorder than a real glass has, and the composition may really crystallise or unmix.", "cell": "Number 5 of 6. One cell's values scatter about the glass's.", "atoms_in_the_cell": {"Al": 13, "Hf": 17, "O": 66, "Ta": 5}, "structure": {"method": "A learned potential's quench, last relaxed in r²SCAN+rVV10 by our DFT code.", "cubic_cell_side_angstrom": 10.619, "positions_angstrom": {"Al": [[6.06, 10.52, 8.99], [2.75, 8.9, 2.33], [10.27, 0.96, 3.77], [10.46, 5.06, 1.62], [8.74, 2.64, 2.09], [3.62, 5.8, 2.1], [1.77, 9.58, 5.33], [10.45, 8.17, 0.64], [6.39, 6.16, 3.64], [5.38, 0.02, 1.1], [5.85, 8.66, 5.39], [10.11, 4.04, 4.46], [6.79, 7.56, 7.94]], "Hf": [[8.77, 1.27, 7.16], [1.24, 6.86, 3.41], [7.82, 5.87, 0.69], [4.7, 7.72, 10.46], [4.95, 4.76, 9.22], [4.33, 1.67, 5.76], [9.83, 3.16, 9.37], [2.33, 4.08, 0.15], [7.38, 8.54, 2.46], [7.11, 4.09, 6.43], [8.92, 0.22, 0.34], [4.04, 5.36, 5.54], [5.59, 3.41, 1.72], [0.34, 9.69, 8.6], [3.74, 9.31, 7.56], [1.76, 6.73, 8.09], [7.01, 0.83, 4.15]], "O": [[0.94, 3.66, 5.36], [5.69, 8.93, 8.29], [4.1, 3.01, 9.77], [2.37, 8.59, 4.03], [6.93, 0.12, 10.55], [8.11, 3.08, 7.96], [0.33, 3.91, 0.4], [3.72, 3.53, 5.25], [0.26, 5.1, 8.14], [9.66, 9.9, 7.07], [8.67, 4.29, 5.33], [5.89, 7.84, 3.84], [8.79, 1.17, 5.09], [6.31, 2.3, 5.63], [5.7, 10.43, 5.32], [3.77, 7.62, 1.69], [5.32, 5.25, 2.6], [1.44, 2.88, 9.13], [9.76, 0.86, 9.05], [3.41, 3.57, 1.94], [3.07, 6.0, 3.83], [10.31, 7.7, 4.38], [8.89, 8.92, 1.24], [1.68, 8.62, 6.95], [5.14, 4.49, 7.29], [2.33, 1.72, 0.41], [3.07, 10.58, 5.98], [5.75, 6.57, 9.09], [8.71, 4.4, 1.75], [8.82, 4.98, 9.69], [9.91, 7.27, 6.81], [4.54, 0.67, 8.23], [9.82, 6.54, 0.88], [9.07, 0.74, 2.35], [4.68, 9.73, 10.4], [3.56, 10.36, 1.97], [7.82, 6.55, 2.74], [6.07, 5.41, 5.14], [7.22, 0.46, 7.85], [2.14, 10.5, 8.72], [6.48, 7.56, 0.83], [4.01, 5.57, 0.31], [10.0, 2.72, 3.34], [2.24, 5.63, 6.48], [7.37, 8.22, 6.3], [0.29, 7.64, 9.28], [8.86, 2.26, 0.33], [6.4, 4.34, 0.15], [3.2, 7.84, 8.95], [0.01, 5.3, 3.38], [2.86, 2.36, 7.28], [8.11, 9.44, 4.19], [1.16, 8.23, 1.84], [6.32, 10.28, 2.52], [4.28, 1.59, 3.75], [7.04, 2.5, 2.78], [7.62, 5.9, 7.45], [10.49, 2.6, 7.35], [1.42, 1.15, 3.15], [8.22, 7.72, 9.12], [4.48, 7.9, 6.26], [0.08, 9.81, 10.56], [0.17, 10.17, 4.85], [4.9, 1.67, 1.15], [2.75, 5.08, 8.9], [1.76, 5.61, 1.58]], "Ta": [[1.43, 3.72, 7.11], [2.95, 1.6, 9.15], [9.3, 8.72, 5.55], [9.23, 6.35, 8.33], [3.01, 1.56, 2.32]]}}, "density": {"method": "The volume that VASP's r²SCAN+rVV10 gave after the learned potential's quench.", "known_error": "It was 4% from the measured density (root mean square) in 45 oxide glasses and dense films.", "g_per_cm3": 7.41}, "thermal_conductivity": {"method": "Calculated by the harmonic theory of Allen and Feldman, in r²SCAN+rVV10 without spin, by our plane-wave PAW DFT code. That relaxed the cell's atoms again at its volume, to 0.003 eV/Å, and found its force constants by perturbation theory, at 500 eV and Γ. They were interpolated to 4×4×4 wavevectors, with the long-ranged forces of the Born charges. A mode's diffusivity sums its couplings to the others by the heat flux, and we gave that sum's delta function a Gaussian's standard deviation of 1.2 meV, which is four spacings of the lower half of the modes. The modes have Bose–Einstein statistics, and the structure is frozen at every temperature. Anharmonicity, the long free paths of sound waves, any electrons' heat and a film's interfaces are left out.", "known_error": "It usually reads low, and it failed its check on films. For about 55 bulk oxide glasses at room temperature, it gave a median 0.8 of the measured value, and 0.65 to 1.1 for eight in ten. About a quarter of those were measured as diffusivities, which we multiplied by our own heat capacities. For 19 oxide and nitride films the median was 0.8 too, but that range was 0.5 to 1.6, and it predicted the changes between one laboratory's films no better than assuming none. In–Zn and In–Ga–Zn oxides read 0.45 to 0.75, and no oxide of Hf or Zr could be checked. Other temperatures are nearly unchecked, and the cold values can be much lower still, as Si₃N₄'s was at 100 K.", "at_300_k_w_per_m_k": 0.878, "along_x_y_and_z_at_300_k_w_per_m_k": [0.837, 0.893, 0.904], "by_temperature_w_per_m_k": {"100 K": 0.401, "150 K": 0.575, "200 K": 0.708, "250 K": 0.806, "300 K": 0.878, "400 K": 0.97, "500 K": 1.02, "600 K": 1.05}}, "dielectric_response": {"method": "Perturbation theory in r²SCAN+rVV10 by our DFT code, on a shifted 2×2×2 mesh, with the ions' part from the harmonic modes at Γ. One soft mode can dominate that part in a cell.", "known_error": "These weren't themselves checked against measurements. In 356 oxide cells both constants were a median 2% above those of a method in VASP, whose static constant erred by about 25% against measured oxides. That one was 1.6 to 1.8 times too high for five of nine films with much La or Zr, and only 0.4 to 0.6 of the four highest measured constants, those of Nb₂O₅, SrTa₂O₆, LaLuO₃ and a bismuth borate.", "electronic_dielectric_constant": 3.95, "static_dielectric_constant": 16.8, "mean_born_charges_e": {"Al": 3.05, "Hf": 4.9, "O": -2.31, "Ta": 5.86}}, "run_times": ["r²SCAN+rVV10 relaxation, perturbation theory with a field and Allen–Feldman sums in our DFT code (101 atoms): 638 s on 16 vCPUs (AMD EPYC)."]}